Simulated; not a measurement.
{"formula": "Y2AuZn7", "space_group": "P-4m2", "property": "electric field gradients and quadrupole couplings", "method": {"name": "r²SCAN", "program": "dft", "known_error": "These runs use's own PAW data, which differ from the ground state's."}, "notes": ["The gradients are for atoms at rest. Vzz is the tensor's principal value of largest size. A coupling is the size of eQVzz/h, for the isotope's tabulated quadrupole moment Q (Stone, IAEA, INDC(NDS)-0833, 2021). A site's number counts its element's sites in the structure's order.", "Spin–orbit coupling is left out, which can move the gradients at and beside Au. In our tests it moved some heavy elements' by next to nothing, and Bi's in Bi₂Se₃ by over half."], "caution": "Some of these results are doubtful; see the notes after them.", "structure": {"cell": {"a": 4.128, "c": 10.576}, "sites": [["Y", "2g", 0, 0.5, 0.2554], ["Au", "1a", 0, 0, 0], ["Zn", "1b", 0.5, 0.5, 0], ["Zn", "1c", 0.5, 0.5, 0.5], ["Zn", "1d", 0, 0, 0.5], ["Zn", "2g", 0, 0.5, 0.6309], ["Zn", "2g", 0, 0.5, 0.8571]], "relaxed_in": "r²SCAN", "starting_structure": "a calculated one from the Alexandria database"}, "values": {"sites": {"Y": {"Vzz_1e21_V_per_m2": 2.92, "asymmetry": 0.1}, "Au": {"Vzz_1e21_V_per_m2": -14.3, "asymmetry": 0.0, "Vzz_axis": "along c", "isotope": "197Au", "quadrupole_coupling_size_MHz": 189, "highest_NQR_line_MHz": 94.6}, "Zn1": {"Vzz_1e21_V_per_m2": -2.47, "asymmetry": 0.0, "isotope": "67Zn", "quadrupole_coupling_size_MHz": 7.3, "highest_NQR_line_MHz": 2.19}, "Zn2": {"Vzz_1e21_V_per_m2": -1.93, "asymmetry": 0.0, "isotope": "67Zn", "quadrupole_coupling_size_MHz": 5.69, "highest_NQR_line_MHz": 1.71}, "Zn3": {"Vzz_1e21_V_per_m2": -2.0, "asymmetry": 0.0, "isotope": "67Zn", "quadrupole_coupling_size_MHz": 5.89, "highest_NQR_line_MHz": 1.77}, "Zn4": {"Vzz_1e21_V_per_m2": 0.63, "asymmetry": 0.31, "isotope": "67Zn", "quadrupole_coupling_size_MHz": 1.85, "highest_NQR_line_MHz": 0.545}, "Zn5": {"Vzz_1e21_V_per_m2": 1.77, "asymmetry": 0.38, "isotope": "67Zn", "quadrupole_coupling_size_MHz": 5.21, "highest_NQR_line_MHz": 1.52}}}, "ground_state": {"method": "r²SCAN", "program": "dft", "energy_above_hull_meV_per_atom": 47, "magnetic_order": "none"}, "notes_on_the_results": {"notes": ["At Au, a coarser mesh of k-points changes the gradient by 7%.", "By Löwdin's projections in the DFT code, Au's d orbitals hold 9.73 electrons, and dxy + dx²−y² − (dxz + dyz)/2 − dz² is +0.02, with z along the axis of Vzz. These counts move charge from anions to cations, so they compare only between sites with like neighbours, and to about 0.03 electron. A positive imbalance makes Vzz more positive, but uneven p orbitals, which aren't counted, often outweigh it.", "The gradient at Au is less sure than the known error says. Those of linear gold(I) were 11 to 38% too small, and those of square-planar gold(III) up to 1.9 mm/s off, most of all where the measured one is near zero.", "At Y, Zn1, Zn2, Zn3, Zn4 and Zn5, a coarser mesh of k-points may change the gradient by up to a quarter, or by 0.04 × 10²¹ V/m² where it is small."]}, "run_times": {"this_property": ["r²SCAN single point with electric field gradients (10 atoms, 2,250 k-points): 2.0 min on 4 vCPUs (Intel Xeon).", "r²SCAN single point with electric field gradients on a coarser k-mesh as a check (10 atoms, 968 k-points): 43 s on 4 vCPUs (Intel Xeon).", "r²SCAN single point (10 atoms, 486 k-points): 40 s on 4 vCPUs (AMD EPYC).", "Together these used 14 vCPU-minutes."]}}